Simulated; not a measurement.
{"property": "core-level binding energies and their shifts (XPS)", "surface": "amorphous Si₃N₄ with 4.3 NH₂ and 4.3 NH per nm²", "species": "MeCHO (acetaldehyde), after a reaction on the surface. Its O is bonded to 1 Si of the surface; 1 of its C is bonded to 1 N of the surface. It has gone into one of the slab's bonds. Within the slab 1 Si–N bond opened.", "structure_from": "r²SCAN+rVV10 in our DFT code relaxed it, after a search with a learned potential. That search was for the whole adsorbate and met this product on the way, so other products may lie lower, and the barrier to it wasn't calculated. In that functional it lies at -1.61 eV from the clean slab and the free adsorbate.", "series": ["Core levels of the products of the adsorption of aldehydes and ketones on amorphous Si₃N₄ with 4.3 NH₂ and 4.3 NH per nm², changing the groups on the carbonyl"], "slab": "The slab was cut from a glass that learned NEP potentials quenched from the melt, and that r²SCAN+rVV10 relaxed to zero stress. Its lower part is held, and the cut bonds there are capped with H. The learned PET-MAD-S 1.6 annealed both the glass and the slab's top, and r²SCAN+rVV10 then chose among several forms. Here its cell has 31 Si, 46 N, 32 H, 2 C and O in all, on 1.16 nm², which makes 0.86 of the added species per nm². This is one patch of 1.2 nm² of one glass, whose sites differ from each other and from other patches'. Its top has tetrahedra that share an edge, which may be unusually reactive. The clean face is metastable, as a rearranged form of a slab of 105 atoms lies about 2.9 eV lower in r²SCAN+rVV10.", "definition": "A binding energy is the energy that takes one electron out of that atom's core shell, with the other electrons relaxed and the nuclei held, as in the main line of an X-ray photoelectron spectrum (XPS). It counts from the clean face's vacuum level, with the substrate's own lines held where they are on the clean face, as spectra are aligned in practice. A measured spectrum counts from the sample's Fermi level, and so lies several eV lower, so it's the distances between the lines here, the substrate's included, that compare with one. A shift is this line less the other, so that a positive one is a higher binding energy. Its initial-state part is the change in the depth of the shell's Kohn–Sham level without a hole, and its final-state part is the rest, which is negative where the hole is better screened. Satellites, multiplets and vibrations are left out.", "method": "Plane-wave PAW DFT in VASP 6.6.1, in r²SCAN, HSE06 and PBEsol, all on that one structure, with a cutoff of 450 eV, real-space projectors, Gaussian smearing of 0.05 eV, the Γ point, and the Coulomb kernel cut off across the vacuum. The PAW files are Si_GW, N_GW, H, C and O. Each energy is the difference of two self-consistent total energies, with and without the hole (ΔSCF). The hole is spherical and has no spin, and the rest of the core is frozen. The runs have no spin. The electron leaves the slab. Our own classical correction turns the thin slab, with a hole in every cell, into a thick solid with one hole. It treats the hole as a charge in a layered dielectric (after Komsa and Pasquarello, Phys. Rev. Lett. 110, 095505, 2013), whose permittivity is the slab's own answer to a field in r²SCAN. With a hole the bands' fillings are held, with few or no empty bands, so VASP's warnings of too few bands and of their order are expected. The energy is minimised until a step gains under 3 meV, or for at most 16 steps (twice, if those still gain over 30), in PBEsol from the ground state's orbitals, and then in each other functional from the last one's. That aims at the state which grows out of the ground state, though where the hole pulls an empty level down, electrons can drift into it. Charges are Bader's, from critic2, and count the hole's own. They're only a rough guide to a shift, since a hole makes its atom's basin swell, and the border between two atoms of one element moves easily. So a species' gain of Bader electrons overstates what the hole draws from the slab, most of all where its atom is bonded to the surface. A bond here is a distance within about 0.4 Å of the sum of two covalent radii.", "scale": "The calculation gives only differences, so each functional is made to match one measured line of each element, which no shift depends on: O 1s at 539.9 eV in H2O gas (as given by Ozaki et al., 2016); C 1s at 290.84 eV in CH4 gas (as given by Wang and Chong, 2025); Si 2p3/2 at 107.1 eV in SiH4 gas (our estimate from the 107.3 eV that Ozaki et al., 2016 give for Si 2p, which we take for the doublet's centre); N 1s at 405.52 eV in NH3 gas (as given by Jana and Herbert, 2023).", "known_errors": "Our lab check was on OH, water and small molecules on oxides, half of them on TiO₂. r²SCAN missed 14 measured shifts between two lines of one element in one sample by 0.30 eV on average, or 11% of their mean size (HSE06 by 0.31 eV and PBEsol by 0.29 eV), and by 1.1 at most, and had the right sign in 14 of the 14 of 0.2 eV or more. It missed 4 distances between lines of unlike elements by 0.34 eV on average, or 0.16% (HSE06 by 0.26 eV and PBEsol by 0.53 eV), and by 0.5 at most. That met our own marks. It had no case like this one, with such a species on this sort of substrate, so these values' errors may be larger. On the molecules by which we chose the PAW files, r²SCAN's shifts differed on average from those of all-electron PySCF, whose whole core relaxes, by 0.03 eV for O (2%; 8 molecules; 0.05 eV in the final-state part alone), 0.05 eV for C (1%; 10 molecules; 0.03 eV in the final-state part alone), 0.18 eV for Si (7%; 6 molecules; 0.11 eV in the final-state part alone) and 0.04 eV for N (1%; 8 molecules; 0.02 eV in the final-state part alone). In tests on a few insulators and semiconductors, a line moved by 0.03 eV on average and 0.16 at most with the holes twice as far apart, at the same coverage (21 holes, in PBEsol); by 0.03 eV on average and 0.10 at most with a thicker slab (9 holes, in PBEsol); by 0.01 eV on average and 0.08 at most with a finer k-mesh (15 holes, in PBEsol); by 0.03 eV on average and 0.13 at most with a cutoff of 600 eV and exact projectors (9 holes, in r²SCAN). Between our thin slabs of one compound, the distance of the substrate's own lines from each other varies by up to about 0.4 eV (0.7 in SrTiO₃). No shift of a surface species from a free molecule was checked against measurements, and such a one also has the error of the face's vacuum level. The lines are for this coverage, and include the field of the species in the other cells. In three PBEsol tests outside metals, a quarter of the coverage moved a line by 0.14 to 0.37 eV, or 14 to 27% of the species' change to the vacuum level. A line also depends on its structure: bonds 0.02 Å shorter moved one molecule's Hf 4f by 0.22 eV.", "substrate": {"about": "Its own lines are of a hole on one atom near the clean slab's middle, which is only 5 Å under its outermost atoms, moved by their initial-state shifts to the mean of that element's atoms there.", "binding_energy_eV": {"Si 2p3/2": {"r²SCAN": 105.23, "HSE06": 105.27, "PBEsol": 105.11}, "N 1s": {"r²SCAN": 401.02, "HSE06": 401.07, "PBEsol": 401.17}}, "standard_deviation_of_those_atoms'_levels_in_r²SCAN_eV": {"Si": 0.29, "N": 0.36}, "electronic_permittivity_in_the_slab's_middle_in_r²SCAN": 4.1, "change_of_the_vacuum_level_from_the_clean_face's_in_r²SCAN_eV": 0.16}, "lines": [{"line": "O 1s", "atom": "O1", "which_is": "O in C2H4O, bonded to C, and to Si of the surface", "atoms_like_it_with_itself": 1, "bond_lengths_ang": {"C": [1.44], "surface Si": [1.67]}, "height_over_the_clean_face's_outermost_heavy_atom_ang": -0.6, "binding_energy_eV": {"r²SCAN": 535.35, "HSE06": 535.33, "PBEsol": 535.44}, "shifts": [{"from": "free MeCHO's O bonded to C", "eV": {"r²SCAN": -3.1, "HSE06": -3.13, "PBEsol": -3.12}, "initial-state_part_in_r²SCAN_eV": -1.15, "final-state_part_in_r²SCAN_eV": -1.95}], "in_r²SCAN": {"bader_charge_without_and_with_the_hole_e": [-1.41, -0.81], "species'_gain_of_bader_electrons_with_the_hole": 0.33, "correction_for_the_hole's_images_already_included_eV": 2.43}}, {"line": "C 1s", "atom": "C2", "which_is": "C in C2H4O, bonded to H, O and C, and to N of the surface", "atoms_like_it_with_itself": 1, "bond_lengths_ang": {"H": [1.1], "O": [1.44], "C": [1.51], "surface N": [1.43]}, "height_over_the_clean_face's_outermost_heavy_atom_ang": 0.3, "binding_energy_eV": {"r²SCAN": 291.08, "HSE06": 291.16, "PBEsol": 291.06}, "shifts": [{"from": "free MeCHO's C bonded to H, O and C", "eV": {"r²SCAN": -2.98, "HSE06": -3.01, "PBEsol": -2.97}, "initial-state_part_in_r²SCAN_eV": -0.99, "final-state_part_in_r²SCAN_eV": -1.99}], "in_r²SCAN": {"bader_charge_without_and_with_the_hole_e": [0.92, -0.26], "species'_gain_of_bader_electrons_with_the_hole": 0.74, "correction_for_the_hole's_images_already_included_eV": 2.57}}, {"line": "C 1s", "atom": "C3", "which_is": "C in C2H4O, bonded to 3 H and C", "atoms_like_it_with_itself": 1, "bond_lengths_ang": {"H": [1.09, 1.09, 1.09], "C": [1.51]}, "height_over_the_clean_face's_outermost_heavy_atom_ang": 1.6, "binding_energy_eV": {"r²SCAN": 289.22, "HSE06": 289.24, "PBEsol": 289.23}, "shifts": [{"from": "free MeCHO's C bonded to 3 H and C", "eV": {"r²SCAN": -2.25, "HSE06": -2.26, "PBEsol": -2.25}, "initial-state_part_in_r²SCAN_eV": -1.02, "final-state_part_in_r²SCAN_eV": -1.23}], "in_r²SCAN": {"bader_charge_without_and_with_the_hole_e": [0.03, -1.13], "species'_gain_of_bader_electrons_with_the_hole": 0.24, "correction_for_the_hole's_images_already_included_eV": 2.82}}, {"line": "Si 2p3/2", "atom": "Si4", "which_is": "surface Si bonded to 3 N, and to O of the species", "atoms_like_it_with_itself": 1, "bond_lengths_ang": {"N": [1.7, 1.71, 1.73], "species O": [1.67]}, "height_over_the_clean_face's_outermost_heavy_atom_ang": -2.2, "binding_energy_eV": {"r²SCAN": 105.23, "HSE06": 105.26, "PBEsol": 105.11}, "shifts": [{"from": "the substrate's own line", "eV": {"r²SCAN": 0.0, "HSE06": 0.0, "PBEsol": 0.0}, "initial-state_part_in_r²SCAN_eV": -0.18, "final-state_part_in_r²SCAN_eV": 0.18}], "in_r²SCAN": {"bader_charge_without_and_with_the_hole_e": [3.11, 3.13], "correction_for_the_hole's_images_already_included_eV": 2.25}}, {"line": "N 1s", "atom": "N5", "which_is": "surface N bonded to H and Si, and to C of the species", "atoms_like_it_with_itself": 1, "bond_lengths_ang": {"H": [1.01], "Si": [1.73], "species C": [1.43]}, "height_over_the_clean_face's_outermost_heavy_atom_ang": -0.4, "binding_energy_eV": {"r²SCAN": 402.12, "HSE06": 402.16, "PBEsol": 402.19}, "shifts": [{"from": "the substrate's own line", "eV": {"r²SCAN": 1.1, "HSE06": 1.09, "PBEsol": 1.03}, "initial-state_part_in_r²SCAN_eV": 0.49, "final-state_part_in_r²SCAN_eV": 0.61}], "in_r²SCAN": {"bader_charge_without_and_with_the_hole_e": [-1.61, -1.41], "correction_for_the_hole's_images_already_included_eV": 2.45}}], "agreement_of_the_functionals": {"shifts_whose_sign_they_agree_on": 4, "shifts_whose_sign_they_disagree_on": 0, "other_shifts_within_0.1_eV_of_zero_in_one_or_more": 1, "their_mean_span": "0.03 eV, or 2% of the shifts' mean size"}, "clean_face's_top_atoms'_binding_energies_in_r²SCAN_eV": ["N bonded to 2 H and Si, 1.0 Å deep: 402.50", "Si bonded to 4 N, 2.6 Å deep: 105.38", "N bonded to H and 2 Si, 2.2 Å deep: 401.38", "N bonded to 3 Si, 3.2 Å deep: 400.43", "N bonded to 3 Si, 3.0 Å deep: 401.13"], "structure": {"about": "In Å, with z along the outward normal. The atoms with lines are numbered, and the rest of the species and the slab's nearest atoms follow.", "cell_ang": [[10.728, 0.0, 0.0], [0.593, 10.854, 0.0], [0.0, 0.0, 22.0]], "atoms": ["O1 0.00 0.00 0.00", "C2 1.07 0.44 0.86", "C3 0.93 -0.30 2.18", "Si4 0.11 0.20 -1.65", "N5 2.33 0.22 0.23", "H 1.07 -1.37 2.02", "H -0.06 -0.14 2.60", "H 1.69 0.05 2.88", "H 0.95 1.52 1.02", "H 2.57 -0.77 0.20", "N -1.52 0.52 -2.00", "N 1.23 1.40 -2.15", "N 0.73 -1.22 -2.42", "Si 2.67 1.03 -1.26", "H 1.15 -2.53 -0.11", "N 3.44 -0.28 -2.16", "N 1.80 4.12 0.68", "H 2.53 3.83 1.32", "Si -2.54 -0.80 -1.71", "H -2.72 -0.55 0.57", "N 3.36 2.60 -0.92", "Si -1.95 2.03 -2.76", "Si -0.35 -2.52 -2.79", "Si 2.31 -1.21 -3.11", "H 2.41 -3.50 0.38", "N -1.70 -2.27 -1.77", "N -0.66 2.16 -3.90", "Si 0.77 2.78 -3.22", "N 1.59 -3.44 -0.22", "Si 2.25 3.97 -0.97", "N -3.37 -0.67 -0.20", "H -2.51 2.35 -0.55", "H 1.38 4.98 1.00"]}, "run_times": ["the ground state of a slab in VASP, in PBEsol and then r²SCAN and then HSE06, with its answer to a field (112 atoms): 996 s on 16 vCPUs (AMD EPYC).", "a core hole of a slab in VASP, in PBEsol and then r²SCAN and then HSE06, 5 runs (112 atoms): 348 to 465 s each on 16 vCPUs (AMD EPYC)."]}